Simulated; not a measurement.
{"formula": "BaSc2Si3O10", "space_group": "P2_1/m", "property": "point defect", "of": {"defect": "Mg on Sc's site"}, "method": {"name": "HSE06 supercell at one k-point, with the atoms held where r²SCAN left them after a search in PBEsol, and corrected for its size", "program": "VASP 6.6.1, with our DFT code for the band gap and the permittivities, and pydefect 0.10.1 for the correction"}, "notes": ["Charges from +1 to −1 were calculated, in a supercell of 96 atoms whose images lie 9.6 Å apart. There, at one mean-value k-point, away from Γ, VASP relaxed eleven defect structures with PBEsol, and then, with r²SCAN, the best at each charge that the defect held. A relaxation stops, often at its first step in the second functional, once it is predicted to gain under 4 meV more in the first or 8 meV in the second, and that gain is counted. One that runs out of steps may have up to 50 meV left. The size correction (after Kumagai and Oba) uses a static permittivity of 9.6 to 10.5 by axis.", "This Mg has no valence electron left to give once the defect's charge is −1, so at +1 the further holes are on the host's atoms. Only the nearest neighbours are listed, so longer bonds may be left out.", "The remaining notes are on the crystal's structure and ground state.", "The gap in r²SCAN is typically 20 to 30% too narrow, by our tests."], "caution": "Some of these results are doubtful; see the notes after them.", "structure": {"cell": {"a": 5.281, "b": 11.948, "c": 6.602, "beta": 107.19}, "sites": [["Ba", "2e", 0.2396, 0.25, 0.4758], ["Sc", "4f", 0.1518, 0.6018, 0.1777], ["Si", "2e", 0.427, 0.25, 0.0121], ["Si", "4f", 0.3028, 0.5537, 0.7104], ["O", "2e", 0.1238, 0.25, 0.8614], ["O", "2e", 0.6539, 0.25, 0.8928], ["O", "4f", 0.102, 0.5424, 0.8577], ["O", "4f", 0.1482, 0.6116, 0.4865], ["O", "4f", 0.4566, 0.0608, 0.6989], ["O", "4f", 0.4587, 0.1424, 0.1686]], "relaxed_in": "r²SCAN", "starting_structure": "a measured one from the Crystallography Open Database"}, "values": {"host_band_gap_eV": 6.84, "stable_charges": [1, 0, -1], "transition_levels": [{"charges": "+1/0", "above_valence_band_eV": 0.75, "below_conduction_band_eV": 6.09}, {"charges": "0/-1", "above_valence_band_eV": 0.99, "below_conduction_band_eV": 5.84}]}, "ground_state": {"method": "r²SCAN", "program": "our DFT code", "energy_above_hull_meV_per_atom": 0, "magnetic_order": "none"}, "notes_on_the_results": {"notes": ["VASP then ran HSE06 on three of the defect's structures and on the perfect cell, with the atoms held. Those are the states that were stable in r²SCAN or might become so, and the hybrid hasn't tested any other charge. The valence-band top is the perfect cell's highest level, moved by r²SCAN's step from its k-point to the true top, and the gap of 6.8 eV is HSE06's by our DFT code.", "As the Fermi level rises through the gap, the defect's charge goes from +1 to 0, then −1. (+1/0) lies 0.75 eV above the valence-band top and 6.09 eV below the conduction-band bottom. (0/−1) lies 0.99 eV above the valence-band top and 5.84 eV below the conduction-band bottom.", "Counting from the valence-band top, the study from r²SCAN's energies, in the same gap, has (+1/0) at 0.36 eV; (0/−1) at 1.23 eV.", "At a charge of −1, it has 6 O at 2.05 to 2.35 Å, where Sc had 6 O at 2.05 to 2.26 Å. At a charge of 0, with one unpaired electron and 83% of the atoms' spin on two O, it has 6 O at 2.09 to 2.21 Å, where Sc had 6 O at 2.05 to 2.26 Å. At a charge of +1, it has 5 O at 1.98 to 2.11 Å, where Sc had 6 O at 2.05 to 2.26 Å (of which 1 O is now 2.60 Å away), and lies 0.4 Å off the site, and one O atom has moved 1.1 Å off its site, and two O have formed a bond of 1.52 Å.", "At a charge of 0, HSE06 leaves a force of 1.0 eV/Å, net of any in the perfect cell, on an atom, so that state might gain up to some tenths of an eV by relaxing.", "In the study in r²SCAN, the last hole at a charge of +1 is bound hardly more deeply, if at all, than one that traps itself in the perfect crystal, which gains 0.95 eV with its self-interaction avoided. So it may belong or pass to the host, and that charge may not be stable. HSE06 often makes so wide a gap too narrow, by a few tenths of an eV or, in the widest, by over 2 eV, so levels may lie further from one edge or both than is given, and one just inside the true gap may be missed."], "on_the_method": {"known_error": "Only two deep acceptors' levels were checked, which were 0.06 and 0.13 eV deeper than measured."}}, "run_times": {"this_property": ["Our DFT code, r²SCAN single point (32 atoms, 24 k-points): 22 s on 4 vCPUs (AMD EPYC).", "Our DFT code, HSE06 single point with band energies (32 atoms, 12 k-points, bands at 3 k-points): 1.8 min on 16 vCPUs (AMD EPYC).", "Our DFT code, r²SCAN single point with band energies (32 atoms, 48 k-points, bands at 4 k-points): 25 s on 16 vCPUs (AMD EPYC).", "Our DFT code, r²SCAN DFPT Γ-point phonons, permittivity and Born charges with their ground state (32 atoms, 24 k-points, further k-points of its own for the field's response): 81 s on 16 vCPUs (AMD EPYC).", "pydefect, finite-size charge corrections, 12 runs: 2 to 4 s each on 4 vCPUs, summing to 30 s.", "Its runs, timed or not, include those on the perfect crystal, and the semilocal search for the defect's structures."]}}